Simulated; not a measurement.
{"formula": "AgCrZrS4", "space_group": "P2/m", "property": "magnetic ordering temperature, exchange couplings and magnons", "method": {"name": "r²SCAN fit to collinear orders' energies, with a classical Monte Carlo", "program": "The DFT code and UppASD 6.0.2", "known_error": "On insulators in our tests, it came within a quarter of the measured ordering temperature for 8 of 17, and was mostly too high."}, "notes": ["The couplings are from the energies of collinear orders, with the relaxed crystal held. 21 runs were made, in cells of up to 42 atoms. The k-meshes have 72 to 216 points.", "The magnons are from linear spin-wave theory without anisotropy.", "The Curie–Weiss temperature is much rougher than an ordering temperature, and can have the wrong sign where couplings compete.", "A coupling's neighbours are the number of such pairs that an atom of its first site has, on average.", "With the same couplings, quantum spins S would have mean-field and Curie–Weiss temperatures (S + 1)/S times as large as these classical ones.", "For Cr, Mn, Fe and Ni, r²SCAN's couplings are about 1.2 to 2.2 times too strong (judging by Alaei et al., arXiv:2504.15764). Classical spins order too low, which partly hides that in the temperature.", "The remaining notes are on the crystal's structure and ground state.", "r²SCAN can choose the wrong magnetic order, or give one to a crystal that really has none."], "caution": "The crystal's structure or ground state is in some doubt; see the notes after the results.", "structure": {"cell": {"a": 6.148, "b": 3.624, "c": 12.825, "beta": 87.83}, "sites": [["Ag", "1a", 0, 0, 0], ["Ag", "1h", 0.5, 0.5, 0.5], ["Cr", "2m", 0.0293, 0, 0.7457], ["Zr", "2n", 0.5124, 0.5, 0.7536], ["S", "2m", 0.2932, 0, 0.3596], ["S", "2m", 0.3368, 0, 0.8664], ["S", "2n", 0.1329, 0.5, 0.1473], ["S", "2n", 0.1836, 0.5, 0.6392]], "relaxed_in": "r²SCAN", "starting_structure": "a calculated one from the Materials Project"}, "values": {"neel_temperature_K": 51, "mean_field_temperature_K": 101, "curie_weiss_temperature_K": 49, "model_keeps_the_order": true, "magnon_bandwidth_meV": 34, "fastest_magnon_speed_km_per_s": 4.3, "slowest_magnon_speed_km_per_s": 1.6, "mean_spins_with_what_they_induce_μB": {"Cr": 3.0}, "chief_couplings": [{"pair": "Cr–Cr", "distance_Å": 3.62, "neighbours": 2, "spins": "parallel", "J_meV": 11.0}, {"pair": "Cr–Cr", "distance_Å": 6.15, "neighbours": 2, "spins": "opposed", "J_meV": 0.8}, {"pair": "Cr–Cr", "distance_Å": 6.33, "neighbours": 1, "spins": "opposed", "J_meV": 0.22}, {"pair": "Cr–Cr", "distance_Å": 6.52, "neighbours": 1, "spins": "opposed", "J_meV": -0.24}, {"pair": "Cr–Cr", "distance_Å": 7.14, "neighbours": 4, "spins": "opposed", "J_meV": -1.8}, {"pair": "Cr–Cr", "distance_Å": 7.25, "neighbours": 2, "spins": "parallel", "J_meV": -1.2}, {"pair": "Cr–Cr", "distance_Å": 7.29, "neighbours": 2, "spins": "opposed", "J_meV": -0.44}, {"pair": "Cr–Cr", "distance_Å": 7.46, "neighbours": 2, "spins": "opposed", "J_meV": -0.1}, {"pair": "Cr–Cr", "distance_Å": 9.92, "neighbours": 2, "spins": "parallel", "J_meV": -0.11}]}, "ground_state": {"method": "r²SCAN", "program": "dft", "energy_above_hull_meV_per_atom": 33, "magnetic_order": "antiferromagnetic"}, "notes_on_the_results": {"notes": ["They are fitted to E = −Σ J e·e over pairs of unit vectors, so a positive J favours parallel spins. There are 9 couplings, out to 9.9 Å, which take in those of longer bonds. The fit misses the energies by 0.03 meV per spin, where those energies span 30 meV per spin.", "All of one atom's couplings add up to: Cr +26.1 meV. In such a sum each counts as positive where it favours this order. In the model, parallel spins lie 6.7 meV per spin above this order, with the structure held.", "In the model this order is stable against every small turn, so no spiral, canting or other order lies lower.", "The remaining notes are on the crystal's structure and ground state.", "Another structure of this formula, one from the Materials Project in space group Imma, lies 27 meV per atom below the crystal.", "Without a U, the gap in r²SCAN of a compound with moments on an open d shell can be several times too narrow."]}, "run_times": {"this_property": ["r²SCAN single point, 16 runs (spin-polarised): from 1.9 min to 6.8 min (both of those: 28 atoms, 108 k-points) on 4 vCPUs, summing to 63 min.", "r²SCAN single point, 5 runs (42 atoms, 72 k-points, spin-polarised): 52 s to 8.6 min each on 16 vCPUs (Intel Xeon), summing to 15 min.", "UppASD, classical Heisenberg Monte Carlo temperature scan with the model's ground state and spin waves (4 spins and 36 couplings per cell, supercells of some thousands of spins): 26 s on 16 vCPUs (AMD EPYC).", "Together these used 8.2 vCPU-hours."]}}